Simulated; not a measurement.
{"formula": "Sb4Se3S3", "space_group": "P2_1/m", "property": "surface energy and band edges", "of": {"face": "(0 0 1)", "terminations": ["Se, with Sb at 0.80 Å and S at 1.10 Å beneath it as cut", "Se, with Sb at 0.81 Å and Se at 0.98 Å beneath it as cut"]}, "method": {"name": "r²SCAN+rVV10 on a slab, with HSE06 for the band edges that are marked so", "program": "dft", "known_error": "In our tests on ten faces, ionisation energies were on average 0.4 eV off in HSE06 and 0.8 in r²SCAN, and up to 1.1 and 1.7 too low (MgO), and seven faces' affinities 0.3 and 0.4 eV off on average, and up to 0.9 and 1.2; the surface energy is untested."}, "notes": ["Layers, chains or molecules can stay where the learned potential left them, with forces under the limit, so the outer atoms' moves are unsure.", "The cut breaks no bond between nearest neighbours.", "The slab's two sides differ, so its energy and stress are their means, and any pair of numbers is in the order of the terminations.", "The slab is bare and stoichiometric. A learned potential (PET-OMat) chose its cut and starting positions, from which r²SCAN+rVV10 relaxed it, with its middle held. A reconstruction may have been missed.", "The values leave out spin–orbit coupling.", "The remaining notes are on the crystal's structure and ground state.", "Without spin–orbit coupling, a narrow gap in r²SCAN+rVV10 of a compound of Sb, Te, Hg or Tl can be too wide as well as too narrow."], "structure": {"cell": {"a": 11.366, "b": 3.913, "c": 11.876, "beta": 91}, "sites": [["Sb", "2e", 0.0246, 0.25, 0.3555], ["Sb", "2e", 0.4655, 0.25, 0.858], ["Sb", "2e", 0.6762, 0.25, 0.5312], ["Sb", "2e", 0.8296, 0.25, 0.0269], ["Se", "2e", 0.443, 0.25, 0.3698], ["Se", "2e", 0.697, 0.25, 0.2094], ["Se", "2e", 0.817, 0.25, 0.7128], ["S", "2e", 0.0586, 0.25, 0.8836], ["S", "2e", 0.1237, 0.25, 0.5415], ["S", "2e", 0.3784, 0.25, 0.0462]], "relaxed_in": "r²SCAN+rVV10", "starting_structure": "an ordered model of a disordered alloy, made by putting other elements into a structure from the Materials Project or the Crystallography Open Database and relaxing it with the learned potential PET-OMat", "slab": {"atoms": 40, "thickness_A": 23.7, "surface_cell": {"a": 3.91, "b": 11.37, "gamma": 90.0}}}, "values": {"mean_surface_energy_J_per_m2": 0.21, "ionisation_energy_eV": [5.42, 5.38], "electron_affinity_eV": [4.25, 4.21], "ionisation_energy_hse06_eV": [5.61, 5.57], "electron_affinity_hse06_eV": [4.07, 4.04], "mean_tensile_surface_stress_averaged_over_directions_N_per_m": 0.2, "outer_atoms_move_out_from_slab_middle_A": [{"Se": 0.01}, {"Se": 0.07}]}, "ground_state": {"method": "r²SCAN+rVV10", "program": "dft", "energy_above_hull_meV_per_atom": 1, "magnetic_order": "none"}, "run_times": {"this_property": ["The learned potential PET-OMat, first guess at the structure, which DFT may not use (20 atoms): 11 s on 4 vCPUs (Intel Xeon).", "The learned potential PET-OMat, screening and relaxations of candidate slabs, 3 runs (at most 128 atoms): from 62 s (1 face) to 5.7 min (14 faces) on 16 vCPUs (Intel Xeon), summing to 10 min.", "r²SCAN+rVV10 single point, 11 runs: from 9 s (20 atoms, 36 k-points) to 95 s (100 atoms, 6 k-points, cell with vacuum) on 16 vCPUs (AMD EPYC), summing to 5.7 min.", "r²SCAN+rVV10 single point, 2 runs (20 atoms, cell with vacuum): 26 s (8 k-points) and 33 s (12 k-points) on 4 vCPUs (AMD EPYC).", "r²SCAN+rVV10 relaxation in a fixed cell, 6 runs (cell with vacuum): from 26 s (20 atoms, 10 k-points, 5 steps) to 2.9 min (100 atoms, 5 k-points, 7 steps) on 16 vCPUs, summing to 7.9 min.", "r²SCAN+rVV10 single point with band energies, 4 runs: from 8 s (20 atoms, 36 k-points, bands at 1 k-point) to 3.4 min (100 atoms, 6 k-points, bands at 15 k-points, cell with vacuum) on 16 vCPUs (AMD EPYC), summing to 6.0 min.", "r²SCAN+rVV10 single point with band energies (20 atoms, 12 k-points, bands at 1 k-point): 15 s on 4 vCPUs (AMD EPYC).", "HSE06 single point with band energies (20 atoms, 36 k-points, bands at 5 k-points): 60 s on 32 vCPUs (Intel Xeon).", "HSE06 single point, 2 runs (cell with vacuum): 5.2 min (20 atoms, 8 k-points) and 59 min (40 atoms, 4 k-points) on 16 vCPUs (AMD EPYC).", "HSE06 single point (60 atoms, 4 k-points, cell with vacuum): 63 min on 32 vCPUs (Intel Xeon).", "Together these used 59 vCPU-hours.", "These runs were for 3 cuts of its faces together."]}}